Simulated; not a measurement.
{"formula": "InP", "space_group": "F-43m", "property": "a dopant's or impurity's charge states, levels and formation energy", "of": {"defect": "Sr on In's site"}, "series": ["Guests on In's site in InP (F-43m)", "Sr on In's site in different crystals"], "results": {"r²SCAN+rVV10": {"method": {"name": "r²SCAN+rVV10 supercell at one k-point, searched from several starting structures in PBEsol, corrected for its size, and set against HSE06's band edges, with the energies of the states that are stable or nearly so from a larger supercell of 128 atoms at four k-points", "program": "VASP 6.6.1 for the supercells and the alignment of the band edges, and our DFT code for the host's permittivities, gap in HSE06 and competing phases, with our own scripts for the search, the relaxations and the size correction", "known_error": "As it's run here, 23 levels of single acceptors were 0.20 eV from measured ones on average, or 48% of their mean depth, and mostly too deep. It gave no value for 1 more, which may be the harder ones. The tests of the method as it's run here weren't blind: the calculation, and our rules for which values count, were refined after results on those cases had been seen, though nothing was fitted to them. With earlier builds and no larger supercell, a blind test missed our pass mark on 15 acceptors, whose depths were 0.20 eV from measured ones on average (75% of the mean depth), and mostly too large. Localised holes have come out as much as 0.8 eV too deep, which for Zn in Ga₂O₃ was 108% of the measured depth. Formation energies were checked only for 8 interstitial 3d metals in Si, and were 0.43 eV (16%) from measured ones on average, and mostly too low.", "formation_energies": "They are VASP's, all lowered by 0.02 eV, which is our DFT code's difference from it on single points at a charge of −1, each with its own elements. That is because VASP's PAW files here are lighter."}, "values": {"host_band_gap_in_HSE06_eV": 1.42, "stable_charges": [1, 0, -1], "transition_levels": [{"charges": "+1/0", "above_valence_band_eV": null, "below_conduction_band_eV": null}, {"charges": "0/-1", "rests_on": "the carrier's orbital in the distorted cell without it, which avoids self-interaction", "above_valence_band_eV": 0.47, "below_conduction_band_eV": 0.95, "kind": "hole localised at the defect"}], "formation_energy_with_fermi_level_at_valence_band_top_eV": {"+1": 2.4, "0": 2.55, "-1": 3.02}, "formation_energy_with_fermi_level_in_mid_gap_eV": 2.31, "growth_for_these_energies": {"favours_the_defect": "most", "chemical_potentials_from_elements_at_0_K_eV": {"Sr": -2.46, "In": -0.47}, "in_equilibrium_with": ["solid SrIn₂P₂ from the Materials Project", "solid SrP₃ from the Materials Project"]}, "unpaired_electrons": {"+1": 0, "0": 1, "-1": 0}}, "bader_charges": {"method": "Bader's partition of r²SCAN+rVV10's density in our DFT code, on VASP's structures and spins, in units of e. They are usually much smaller than formal charges.", "by_the_cell's_charge": {"+1": {"guest": 1.47, "atom_that_it_replaces": 0.97, "nearest_neighbours": [{"element": "P", "count": 4, "mean_charge": -0.97, "in_the_perfect_crystal": -0.97}]}, "−1": {"guest": 1.41, "atom_that_it_replaces": 0.97, "nearest_neighbours": [{"element": "P", "count": 4, "mean_charge": -1.14, "in_the_perfect_crystal": -0.97}]}}}, "second_code": {"method": "Our DFT code repeated the stable states in r²SCAN+rVV10 as single points on VASP's structures and spins, with its own PAW files and its own energies of the elements. It then searched each for a lower electronic state, with the spin free and the atoms held. The structures, the band edges, any change in a larger supercell and any hydrogen-like estimate are taken from the first calculation, so those aren't checked. For a localised carrier only the closed shell at its structure was repeated, since its energy is taken from that.", "levels_above_valence_band": {"(0/−1)": {"VASP_eV": 0.47, "dft_eV": 0.46, "difference_as_percent_of_the_gap": -0.4}}, "formation_energy_from_the_elements_in_mid_gap": {"VASP_eV": 0.35, "dft_eV": 0.33, "difference_as_percent": -4.9}, "search_by_charge": {"+1": "It found no state more than 0.05 eV lower.", "−1": "It found no state more than 0.05 eV lower."}}}, "HSE06": {"method": {"name": "HSE06 supercell at one k-point, with the atoms relaxed from where r²SCAN+rVV10 left them after a search in PBEsol, and corrected for its size, with r²SCAN+rVV10's changes of energy in a larger supercell of 128 atoms at four k-points", "program": "Our DFT code, after the semilocal runs in VASP 6.6.1, with our own scripts for the search, the relaxations and the size correction", "known_error": "As it's run here, 22 levels of single acceptors were 0.12 eV from measured ones on average, or 29% of their mean depth. It gave no value for 2 more, which may be the harder ones. The tests of the method as it's run here weren't blind: the calculation, and our rules for which values count, were refined after results on those cases had been seen, though nothing was fitted to them. It usually binds a localised hole less deeply than the study in r²SCAN does."}, "values": {"host_band_gap_eV": 1.42, "stable_charges": [1, 0, -1], "transition_levels": [{"charges": "+1/0", "above_valence_band_eV": 0.21, "below_conduction_band_eV": 1.21}, {"charges": "0/-1", "above_valence_band_eV": 0.22, "below_conduction_band_eV": 1.19}], "capture_of_a_carrier": {"charge_before": 0, "captures": "electron", "zero_phonon_line_eV": 1.19, "relaxation_energy_eV": 0.37, "mean_phonon_energy_meV": 19, "huang_rhys_factor": 19.7, "classical_barrier_to_nonradiative_capture_eV": 0.46, "emission_peak_if_radiative_eV": 0.82, "emission_width_at_300_K_eV": 0.33}}}, "DD-RSH-CAM": {"method": {"name": "DD-RSH-CAM supercell at one k-point, with the atoms relaxed from where r²SCAN+rVV10 left them after a search in PBEsol, and corrected for its size, with r²SCAN+rVV10's changes of energy in a larger supercell of 128 atoms at four k-points", "program": "Our DFT code, after the semilocal runs in VASP 6.6.1, with our own scripts for the search, the relaxations and the size correction", "known_error": "As it's run here, 20 levels of single acceptors were 0.53 eV from measured ones on average, or 122% of their mean depth, and mostly too deep. We count that as a miss. It gave no value for 4 more, which may be the harder ones. The tests of the method as it's run here weren't blind: the calculation, and our rules for which values count, were refined after results on those cases had been seen, though nothing was fitted to them. Localised holes have come out over 1 eV too deep, which for Li in MgO is over 150% of the measured depth."}, "values": {"host_band_gap_eV": 1.45, "stable_charges": [1, 0, -1], "transition_levels": [{"charges": "+1/0", "above_valence_band_eV": 0.3, "below_conduction_band_eV": 1.15}, {"charges": "0/-1", "above_valence_band_eV": 0.36, "below_conduction_band_eV": 1.09}], "capture_of_a_carrier": {"charge_before": 0, "captures": "electron", "zero_phonon_line_eV": 1.09, "relaxation_energy_eV": 0.34, "mean_phonon_energy_meV": 19, "huang_rhys_factor": 18.4, "classical_barrier_to_nonradiative_capture_eV": 0.41, "emission_peak_if_radiative_eV": 0.75, "emission_width_at_300_K_eV": 0.32}}}}, "formation_energy_from_the_elements_in_mid_gap": {"about": "The guest comes from its element at 0 K, and any atom that it replaces returns to its own, so no compound limits their chemical potentials. The Fermi level is in the middle of HSE06's gap, and each method has its own lowest charge there. The elements have r²SCAN's structures and magnetic orders in each method, but for weak moments and moves worth under 0.05 eV, and any change that r²SCAN found in a larger supercell is added in each. Unless it's noted otherwise, the r²SCAN and rev-vdW-DF2 values are VASP's, shifted by our DFT code's difference from it on single points in r²SCAN. The HSE06 value comes from the same code and supercells as its levels, with no dispersion forces. The rev-vdW-DF2 value comes from single points in VASP on r²SCAN's structures and spins, at each charge within 0.5 eV of the lowest in r²SCAN. HSE06's and rev-vdW-DF2's formation energies haven't been checked against measurements.", "r²SCAN+rVV10": {"program": "VASP, shifted towards our DFT code", "charge": -1, "energy_eV": 0.33}, "HSE06": {"program": "our DFT code", "charge": -1, "energy_eV": 0.41, "by_charge_with_fermi_level_at_valence_band_top_eV": {"+1": 0.69, "0": 0.9, "−1": 1.12}}, "rev-vdW-DF2": {"program": "VASP, shifted towards our DFT code", "charge": -1, "energy_eV": 0.18}, "agreement": {"on_the_sign": "they agree", "spread_eV": 0.23, "spread_as_percent_of_the_mean_size": 75}}, "explaining_quantities": {"about": "These are for the first supercell, and the charges that came out stable, except those whose energy is only an estimate. Each functional relaxes from the last one's structure, and stops once it's predicted to gain under 8 meV more (16 in r²SCAN, after its first step), so distances may be a few hundredths of an Å off its own minimum, or still the last one's. One k-point can split bonds that should be equal, by as much as 6% for a soft centre in a narrow gap, and so a splitting of that size doesn't show a real distortion. A guest's move off its site may be false too. Orbitals are Kohn–Sham ones at the supercell's one k-point, which misses the band edges, and count from that functional's own valence-band top with no correction for the cell's charge, so they aren't transition levels. The nearest atoms needn't all be bonded.", "host_band_edges_on_r²SCAN+rVV10's_structure_with_the_mean_potentials_aligned": {"r²SCAN+rVV10": {"valence_band_top_eV": 0.0, "conduction_band_bottom_eV": 1.06}, "HSE06": {"valence_band_top_eV": -0.24, "conduction_band_bottom_eV": 1.18}}, "host_static_permittivity_in_r²SCAN_principal_values": [12.5, 12.5, 12.5], "r²SCAN+rVV10": {"moments_and_shares": "within VASP's atomic spheres", "nearest_atoms_of_the_replaced_atom_Å": {"P": [2.54, 2.55, 2.55, 2.55]}, "by_charge": {"+1": {"nearest_atoms_Å": {"P": [2.89, 2.99, 3.0, 3.09, 3.59, 3.59], "In": [3.61, 3.61]}, "guest_off_its_site_Å": 1.15, "largest_move_of_a_host_atom_Å": 1.28, "the_cell's_moment_μB": 0, "highest_filled_orbital": {"eV": -0.2, "percent_on_the_guest": 0}, "lowest_empty_orbital": {"eV": 1.35, "percent_on_the_guest": 6}}, "0": {"nearest_atoms_Å": {"P": [2.8, 2.8, 2.9, 2.91]}, "guest_off_its_site_Å": 0.82, "largest_move_of_a_host_atom_Å": 0.63, "percent_of_the_trapped_carrier_on_the_guest": 10}, "-1": {"nearest_atoms_Å": {"P": [2.8, 2.81, 2.83, 2.84]}, "largest_move_of_a_host_atom_Å": 0.83, "the_cell's_moment_μB": 0, "highest_filled_orbital": {"eV": 0.3, "percent_on_the_guest": 10}, "lowest_empty_orbital": {"eV": 2.13, "percent_on_the_guest": 0}}}}, "HSE06": {"moments_and_shares": "Hirshfeld's and Voronoi's, in our DFT code", "nearest_atoms_of_the_replaced_atom_Å": {"P": [2.54, 2.55, 2.55, 2.55]}, "by_charge": {"+1": {"nearest_atoms_Å": {"P": [2.88, 2.95, 2.96, 3.09]}, "guest_off_its_site_Å": 1.04, "largest_move_of_a_host_atom_Å": 1.26, "the_cell's_moment_μB": 0, "highest_filled_orbital": {"eV": -0.26, "percent_on_the_guest": 0}, "lowest_empty_orbital": {"eV": 1.8, "percent_on_the_guest": 6}}, "0": {"nearest_atoms_Å": {"P": [2.79, 2.81, 2.89, 2.9]}, "guest_off_its_site_Å": 0.79, "largest_move_of_a_host_atom_Å": 0.69, "the_cell's_moment_μB": 1, "moment_on_the_guest_μB": 0.08, "highest_filled_orbital": {"eV": -0.04, "percent_on_the_guest": 3}, "lowest_empty_orbital": {"eV": 0.84, "percent_on_the_guest": 7}}, "-1": {"nearest_atoms_Å": {"P": [2.77, 2.78, 2.8, 2.81]}, "guest_off_its_site_Å": 0.17, "largest_move_of_a_host_atom_Å": 0.34, "the_cell's_moment_μB": 0, "highest_filled_orbital": {"eV": 0.03, "percent_on_the_guest": 6}, "lowest_empty_orbital": {"eV": 2.58, "percent_on_the_guest": 0}}}}, "DD-RSH-CAM": {"moments_and_shares": "Hirshfeld's and Voronoi's, in our DFT code", "nearest_atoms_of_the_replaced_atom_Å": {"P": [2.54, 2.55, 2.55, 2.55]}, "by_charge": {"+1": {"nearest_atoms_Å": {"P": [2.87, 2.96, 2.96, 3.08]}, "guest_off_its_site_Å": 1.13, "largest_move_of_a_host_atom_Å": 1.27, "the_cell's_moment_μB": 0, "highest_filled_orbital": {"eV": -0.24, "percent_on_the_guest": 0}, "lowest_empty_orbital": {"eV": 1.88, "percent_on_the_guest": 6}}, "0": {"no_atom_moved_in_this_functional": true, "nearest_atoms_Å": {"P": [2.8, 2.8, 2.9, 2.91]}, "guest_off_its_site_Å": 0.82, "largest_move_of_a_host_atom_Å": 0.63, "the_cell's_moment_μB": 1, "moment_on_the_guest_μB": 0.08, "highest_filled_orbital": {"eV": -0.02, "percent_on_the_guest": 3}, "lowest_empty_orbital": {"eV": 1.0, "percent_on_the_guest": 7}}, "-1": {"nearest_atoms_Å": {"P": [2.76, 2.76, 2.79, 2.8]}, "guest_off_its_site_Å": 0.24, "largest_move_of_a_host_atom_Å": 0.39, "the_cell's_moment_μB": 0, "highest_filled_orbital": {"eV": 0.09, "percent_on_the_guest": 6}, "lowest_empty_orbital": {"eV": 2.67, "percent_on_the_guest": 0}}}}}, "structure": {"host": {"relaxed_in": "r²SCAN+rVV10", "relaxed_by": "our DFT code", "cell": {"a": 5.886}, "sites": [["In", "4a", 0, 0, 0], ["P", "4c", 0.25, 0.25, 0.25]], "starting_structure": "a measured one from the Crystallography Open Database"}, "defect_in_r²SCAN+rVV10": {"supercell_vectors_Å": [[-8.829, 0.0, 8.829], [0.0, 8.829, 8.829], [-8.829, 8.829, 0.0]], "the_16_nearest_atoms_from_the_guest_by_charge_Å": {"+1": [["P", 2.03, -0.34, -2.03], ["P", -1.15, 2.34, -1.48], ["P", 1.48, 2.34, 1.15], ["P", -2.13, -0.64, 2.14], ["P", -1.22, -3.0, -1.54], ["P", 1.54, -3.0, 1.21], ["In", 0.07, -1.91, 3.06], ["In", -3.07, -1.9, -0.08], ["In", 3.27, -1.76, -0.33], ["In", 0.33, -1.76, -3.28], ["In", 3.09, 1.15, 2.69], ["In", -2.69, 1.15, -3.09], ["In", -2.78, 1.75, 2.77], ["P", 1.64, -0.33, 4.25], ["P", -4.26, -0.33, -1.65], ["In", 0.17, -4.67, -0.18]], "0": [["P", 1.85, -0.9, -1.9], ["P", -1.9, -0.91, 1.85], ["P", 1.36, 2.18, 1.35], ["P", -1.39, 2.15, -1.39], ["In", -0.06, -2.17, 3.07], ["In", 3.08, -2.17, -0.07], ["In", -3.11, -2.16, 0.01], ["In", 0.02, -2.16, -3.12], ["P", 1.42, -3.47, 1.41], ["P", -1.46, -3.47, -1.47], ["In", 2.89, 0.88, 2.89], ["In", -2.92, 0.88, -2.93], ["In", -3.05, 0.98, 3.0], ["In", 3.01, 0.98, -3.06], ["In", 0.01, 3.7, 2.83], ["In", 2.84, 3.7, 0.0]], "-1": [["P", 1.78, -1.1, -1.86], ["P", -1.73, -1.48, 1.65], ["P", 1.66, 1.94, 1.21], ["P", -1.26, 1.9, -1.7], ["In", 0.22, -2.57, 2.76], ["In", -2.83, -2.56, -0.31], ["In", -2.79, 0.52, 2.71], ["In", 3.2, -2.48, -0.35], ["In", 0.26, -2.47, -3.28], ["In", 3.15, 0.53, 2.65], ["In", -2.71, 0.52, -3.22], ["In", 0.25, 3.43, 2.63], ["In", -2.7, 3.4, -0.33], ["P", 1.69, -3.92, 1.16], ["P", -1.24, -3.92, -1.78], ["In", 3.13, 0.47, -3.22]]}}}, "notes": {"on all the methods": ["Charges from +1 to −1 were calculated, in a supercell of 54 atoms whose images lie 12.5 Å apart. There, at one mean-value k-point, away from Γ, VASP relaxed 43 defect structures with PBEsol, and then, with r²SCAN+rVV10, the best at each charge that the defect held. A relaxation stops, often at its first step in the second functional, once it is predicted to gain under 4 meV more in the first or 8 meV in the second (16 after its first step), and that gain is counted. One that runs out of steps may have up to 50 meV left. The size correction (after Kumagai and Oba) uses a static permittivity of 12.5. Of the structures in PBEsol, 28 began from random distortions, at charges of +1, 0 and −1. Where PBEsol left other forms near the best there, the lowest few were relaxed in r²SCAN+rVV10 too. Last, five in PBEsol began from the best structure of a nearby charge. That stage found no clearly lower state that is counted. Since the first supercell's size can decide between close structures, three more of them, at charges of +1 and −1, were relaxed in r²SCAN+rVV10 in a larger one too. No clearly lower state came of that.", "This Sr has no valence electron left to give once the defect's charge is −1, so at +1 the further holes are on the host's atoms.", "Only the nearest neighbours are listed, so longer bonds may be left out.", "Every value leaves out spin–orbit coupling, which in r²SCAN+rVV10 narrows the host's gap by 0.03 eV (3%).", "The host was relaxed with its symmetry kept. On a coarser k-mesh that both codes took, VASP's gap with the supercell's PAW files differs from our DFT code's in HSE06 by −0.004 eV (−0.2%), and in DD-RSH-CAM by −0.016 eV (−1.1%).", "DD-RSH-CAM's share of exact exchange comes from the electronic permittivity in r²SCAN, and wasn't made self-consistent. Fitted to the screening in the random-phase approximation on r²SCAN's bands, its inverse range is 1.20 Å⁻¹.", "The search can still miss a lower structure. In 91 settled defects of a random sample, twelve further random starting structures at each charge that they held lowered the least energy at some Fermi level by over 0.1 eV in 11, in r²SCAN's first supercell. The median of those falls was 0.4 eV (17% of the gap), and the largest 1.9 eV. Counting unstable charges too, 27 of 424 states fell by over 0.1 eV. This record's values include no such further random structures.", "To scale any error here, 0.1 eV is 7.1% of this crystal's gap in HSE06. The tests and other runs of ours that the methods' notes cite mostly used earlier builds of the programs."], "on r²SCAN+rVV10": ["Aligned by the mean electrostatic potential, HSE06's valence-band top lies 0.24 eV below r²SCAN+rVV10's, and its conduction-band bottom 0.12 eV above r²SCAN+rVV10's, whose gap is 1.06 eV with the supercell's settings. Unless it is said below, a deep level stays put while those edges move, so its depth changes by that edge's shift.", "With r²SCAN+rVV10, VASP also relaxed the states that are stable or nearly so in a larger supercell, of 128 atoms whose images lie 16.6 Å apart, and corrected them likewise. That changed their energies by +0.47 eV at +1, +0.22 eV at 0, +0.12 eV at 0 with the hole trapped and −0.15 eV at −1. In that cell they and the perfect crystal were last relaxed with four k-points in place of one, which by itself changed their energies by up to 0.11 eV, except that a state with a trapped or a widely spread carrier kept one, and takes that change from a state without it. The results include those changes, while the structures and the relaxation that follows a capture are the first cell's. Any other charge takes the change of the nearest one that was repeated without a trapped carrier. Counting from the valence-band top, the first cell alone gave (+1/0) unsettled at 0.50 eV; (0/−1) at 0.75 eV. A still larger cell might move (0/−1) and the formation energy by up to as much again, either way.", "The level (+1/0) isn't settled, since if the localised hole comes out too deep, it comes out too near the valence band. The crossing (+1/−1) doesn't depend on that, and lies 0.31 eV above the valence-band top. At the level (0/−1) the hole is localised on and around one P (one with 3 In and 1 Sr neighbours). Its energy is taken from the orbital that it empties, in the distorted cell with that orbital filled, since r²SCAN would spread it out, and moves with the valence-band top from r²SCAN to HSE06.", "At a charge of −1, it has 4 P at 2.80 to 2.84 Å, where In had 4 P at 2.55 Å, and lies 0.6 Å off the site, and one P atom has moved 0.8 Å away from the defect's site. At a charge of +1, it has 4 P at 2.89 to 3.09 Å, where In had 4 P at 2.55 Å, and lies 1.2 Å off the site, and one P atom has moved 1.3 Å away from the defect's site, and two P have formed a bond of 2.32 Å. At a charge of 0 the defect has the localised hole. 26% of its orbital is on one P, with 37% in all on two more P and 10% on one Sr, up to 5.3 Å away. The first P's 3 bonds to In, of 2.50 Å, lengthen by between 0.00 and 0.04 Å, and its bond to Sr, of 2.81 Å, shortens by 0.01 Å. The P moves 0.26 Å relative to those neighbours.", "The following capture's numbers are only for information, and aren't settled, since the carrier is loosely trapped, and in an earlier test in GaN such a one's emission came out 0.8 eV too low, or 23% of its gap. At a charge of 0 the defect can capture an electron from the conduction-band bottom, which frees 0.95 eV. The atoms then move, by 7.1 amu^½ Å in mass-weighted distance, and give 0.27 eV to phonons, so the emission peaks at 0.68 eV. Of that relaxation, 0.04 eV is the correction for the cell's size, mostly for the ions' polarisation beyond it. The motion and its forces are only those within the cell. By the forces that set off that motion, the phonons' mean energy is 21 meV, and so the Huang–Rhys factor is 13. That makes the band 0.18 eV wide at half its height in the cold, and 0.28 eV at 300 K. The two states' parabolas cross 0.43 eV up, which is the classical barrier to capture without light. Any error in HSE06's gap passes into these energies.", "These numbers aren't settled, and are only for information. Counted from the valence-band top, the runs put the level (+1/0) at 0.15 eV.", "In GaN, two holes that spread as far over their neighbours as this one still came out about 0.2 eV too deep, or 6% of its gap, in the larger supercell. The charge 0 is stable by only 0.16 eV, which is within this method's error, so it may not be stable at all.", "The chemical potentials rest on energies at 0 K in r²SCAN+rVV10, by our DFT code, of the elements, the host and any competing phases, each relaxed within its symmetry and searched for lower magnetic states in small cells. Those phases were picked from lists of known and predicted crystals by earlier calculations and learned potentials' estimates, so one may have been missed. Unmeasured cells that seem to be only the host with a little of the guest weren't counted."], "on HSE06": ["Our DFT code then relaxed the perfect cell and four of the defect's structures in HSE06, on the same lattice but without dispersion forces. The perfect cell's atoms hardly moved. The valence-band top is the perfect cell's highest level, moved by HSE06's step from its k-point to the true top, and the gap of 1.4 eV is HSE06's by our DFT code.", "At each structure's end our DFT code searched for a lower electronic state, with the net spin free. The atoms were held in that search, so it can miss a state that is lower only once they have moved. For the states that count it found none more than 0.03 eV lower.", "With r²SCAN+rVV10, VASP also relaxed the states that are stable or nearly so in a larger supercell, of 128 atoms whose images lie 16.6 Å apart, and corrected them likewise. That changed their energies by +0.47 eV at +1, +0.12 eV at 0 and −0.15 eV at −1. In that cell they and the perfect crystal were last relaxed with four k-points in place of one, which by itself changed their energies by up to 0.11 eV, except that a state with a trapped or a widely spread carrier kept one, and takes that change from a state without it. HSE06 wasn't run in that cell, and its energies at those charges are given the same changes. A still larger cell might move a level by up to as much again, either way. Any other charge takes the change of the nearest one that was repeated without a trapped carrier. Where its own hole is spread and not trapped, that state takes the change of the one without it.", "As the Fermi level rises through the gap, the defect's charge goes from +1 to 0, then −1. (+1/0) lies 0.21 eV above the valence-band top and 1.21 eV below the conduction-band bottom. (0/−1) lies 0.22 eV above the valence-band top and 1.19 eV below the conduction-band bottom.", "Counting from the valence-band top, the study from r²SCAN+rVV10's energies, in the same gap, has (+1/0) unsettled at 0.15 eV; (0/−1) at 0.47 eV. That study's energy at a charge of 0 isn't plain r²SCAN's, whose self-interaction tends to spread a carrier. The trapped hole's energy is taken from its orbital, as calculated in the same structure without that carrier.", "At a charge of −1, it has 4 P at 2.77 to 2.81 Å, where In had 4 P at 2.55 Å. At a charge of 0, with one unpaired electron and 69% of the atoms' spin on three P, it has 4 P at 2.79 to 2.90 Å, where In had 4 P at 2.55 Å, and lies 0.8 Å off the site. At a charge of +1, it has 4 P at 2.88 to 3.09 Å, where In had 4 P at 2.55 Å, and lies 1.0 Å off the site, and one P atom has moved 1.3 Å away from the defect's site, and two P have formed a bond of 2.31 Å.", "The defect's own relaxation in HSE06 gained 0.04 eV at +1, 0.04 eV at 0 and 0.09 eV at −1. With self-interaction taken out, the study in r²SCAN traps a hole 0.47 eV from the valence-band top, at a charge of 0. Methods can differ by half an eV or more on such a carrier, even on one structure.", "At a charge of 0 the defect can capture an electron from the conduction-band bottom, which frees 1.19 eV. The atoms then move, by 8.7 amu^½ Å in mass-weighted distance, and give 0.37 eV to phonons, so the emission peaks at 0.82 eV. Of that relaxation, 0.04 eV is the correction for the cell's size, mostly for the ions' polarisation beyond it. The motion and its forces are only those within the cell. By the forces that set off that motion, the phonons' mean energy is 19 meV, and so the Huang–Rhys factor is 20. That makes the band 0.20 eV wide at half its height in the cold, and 0.33 eV at 300 K. The two states' parabolas cross 0.46 eV up, which is the classical barrier to capture without light. Any error in HSE06's gap passes into these energies. Stiff modes rule the phonons' mean energy, so the Huang–Rhys factor is a lower bound. This hybrid's light, as it's calculated here, wasn't checked against measurement. This capture's relaxation rests on one k-point in the first supercell, and has no usable check on more. ", "The charge 0 is stable by only 0.01 eV, which is within this method's error, so it may not be stable at all.", "The search can miss holes that are trapped on separate anions, and the hybrid was given a further start for them only where its notes say so, on one choice of atoms. So a state with several holes may lie lower than any here, by some tenths of an eV or more, which would move or add levels on the valence band's side."], "on DD-RSH-CAM": ["Our DFT code then relaxed the perfect cell and four of the defect's structures in DD-RSH-CAM, on the same lattice but without dispersion forces. The perfect cell's atoms hardly moved. The valence-band top is the perfect cell's highest level, moved by DD-RSH-CAM's step from its k-point to the true top, and the gap of 1.5 eV is DD-RSH-CAM's by our DFT code. DD-RSH-CAM's share of exact exchange falls from 100% at short range to 10% at long range, which is the inverse of the crystal's electronic permittivity, and is half way between at 0.4 Å.", "At each structure's end our DFT code searched for a lower electronic state, with the net spin free. The atoms were held in that search, so it can miss a state that is lower only once they have moved. For the states that count it found none more than 0.03 eV lower.", "With r²SCAN+rVV10, VASP also relaxed the states that are stable or nearly so in a larger supercell, of 128 atoms whose images lie 16.6 Å apart, and corrected them likewise. That changed their energies by +0.47 eV at +1, +0.12 eV at 0 and −0.15 eV at −1. In that cell they and the perfect crystal were last relaxed with four k-points in place of one, which by itself changed their energies by up to 0.11 eV, except that a state with a trapped or a widely spread carrier kept one, and takes that change from a state without it. DD-RSH-CAM wasn't run in that cell, and its energies at those charges are given the same changes. A still larger cell might move a level by up to as much again, either way. Any other charge takes the change of the nearest one that was repeated without a trapped carrier. Where its own hole is spread and not trapped, that state takes the change of the one without it.", "As the Fermi level rises through the gap, the defect's charge goes from +1 to 0, then −1. (+1/0) lies 0.30 eV above the valence-band top and 1.15 eV below the conduction-band bottom. (0/−1) lies 0.36 eV above the valence-band top and 1.09 eV below the conduction-band bottom.", "Counting from the valence-band top, the study from r²SCAN+rVV10's energies, in HSE06's gap of 1.4 eV, has (+1/0) unsettled at 0.15 eV; (0/−1) at 0.47 eV. That puts (0/−1) 0.95 eV below HSE06's conduction-band bottom. That study's energy at a charge of 0 isn't plain r²SCAN's, whose self-interaction tends to spread a carrier. The trapped hole's energy is taken from its orbital, as calculated in the same structure without that carrier.", "At a charge of −1, it has 4 P at 2.76 to 2.80 Å, where In had 4 P at 2.55 Å. At a charge of 0, with one unpaired electron and 70% of the atoms' spin on three P, it has 4 P at 2.80 to 2.91 Å, where In had 4 P at 2.55 Å, and lies 0.8 Å off the site. At a charge of +1, it has 4 P at 2.87 to 3.08 Å, where In had 4 P at 2.55 Å, and lies 1.1 Å off the site, and one P atom has moved 1.3 Å away from the defect's site, and two P have formed a bond of 2.32 Å.", "The defect's own relaxation in DD-RSH-CAM gained 0.01 eV at +1, 0.00 eV at 0 and 0.07 eV at −1. With self-interaction taken out, the study in r²SCAN traps a hole 0.47 eV from the valence-band top, at a charge of 0. Methods can differ by half an eV or more on such a carrier, even on one structure.", "At a charge of 0 the defect can capture an electron from the conduction-band bottom, which frees 1.09 eV. The atoms then move, by 8.3 amu^½ Å in mass-weighted distance, and give 0.34 eV to phonons, so the emission peaks at 0.75 eV. Of that relaxation, 0.03 eV is the correction for the cell's size, mostly for the ions' polarisation beyond it. The motion and its forces are only those within the cell. By the forces that set off that motion, the phonons' mean energy is 19 meV, and so the Huang–Rhys factor is 18. That makes the band 0.19 eV wide at half its height in the cold, and 0.32 eV at 300 K. The two states' parabolas cross 0.41 eV up, which is the classical barrier to capture without light. Any error in DD-RSH-CAM's gap passes into these energies. Stiff modes rule the phonons' mean energy, so the Huang–Rhys factor is a lower bound. This hybrid's light, as it's calculated here, wasn't checked against measurement. This capture's relaxation rests on one k-point in the first supercell, and has no usable check on more. ", "The charge 0 is stable by only 0.03 eV, which is within this method's error, so it may not be stable at all."]}, "run_times": ["HSE06 single point, with a search for lower states, in our DFT code (54 atoms): 141 s on 8 vCPUs (AMD EPYC).", "HSE06 relaxation, with a search for lower states, in our DFT code (54 atoms): 51 s on 8 vCPUs (AMD EPYC).", "HSE06 band edges of the host in our DFT code (2 atoms): 5 s on 16 vCPUs (AMD EPYC).", "HSE06 relaxation, with a search for lower states, in our DFT code, 4 runs (54 atoms): 12 to 43 s each on one H200.", "DD-RSH-CAM single point, with a search for lower states, in our DFT code (54 atoms): 185 s on 8 vCPUs (AMD EPYC).", "DD-RSH-CAM relaxation, with a search for lower states, in our DFT code (54 atoms): 76 s on 8 vCPUs (AMD EPYC).", "DD-RSH-CAM band edges of the host in our DFT code (2 atoms): 6 s on 16 vCPUs (AMD EPYC).", "DD-RSH-CAM relaxation, with a search for lower states, in our DFT code, 4 runs (54 atoms): 16 to 21 s each on one H200.", "HSE06 single point, with a search for lower states, in our DFT code (54 atoms): 8 s on one H200.", "DD-RSH-CAM single point, with a search for lower states, in our DFT code (54 atoms): 10 s on one H200.", "HSE06 single point of a reference in our DFT code, 2 runs (1 atoms): 14 to 15 s each on 8 vCPUs (AMD EPYC, Intel Xeon).", "r²SCAN+rVV10 single point, with a search for lower states, in our DFT code, 4 runs (54 atoms): 41 to 64 s each on 8 vCPUs (AMD EPYC).", "r²SCAN+rVV10 single point of a reference in our DFT code, 2 runs (1 atoms): 3 to 6 s each on 8 vCPUs (AMD EPYC)."]}